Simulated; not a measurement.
{"formula": "NaBr·2H2O", "space_group": "P2_1/c", "property": "point defect", "of": {"defect": "H vacancy", "site": ["H", "4e", 0.3707, 0.5135, 0.2392]}, "method": {"name": "r²SCAN+rVV10 supercell at one k-point, searched from several starting structures in PBEsol, corrected for its size, and set against HSE06's band edges", "program": "VASP 6.6.1, with our DFT code for the band edges and the permittivity, and pydefect 0.10.1 for the correction"}, "notes": ["The remaining notes are on the crystal's structure and ground state.", "The gap in r²SCAN+rVV10 is typically 20 to 30% too narrow, by our tests."], "caution": "Some of these results are doubtful; see the notes after them.", "values": {"host_band_gap_eV": 5.74, "stable_charges": [1, 0, -1], "transition_levels": [{"charges": "+1/0", "above_valence_band_eV": 1.35, "below_conduction_band_eV": 4.39}, {"charges": "0/-1", "above_valence_band_eV": 2.04, "below_conduction_band_eV": 3.7}], "formation_energy_with_fermi_level_at_valence_band_top_eV": {"+1": 0.62, "0": 1.97, "-1": 4.01}, "formation_energy_with_fermi_level_in_mid_gap_eV": 1.14, "growth_for_these_energies": {"favours_the_defect": "most", "chemical_potentials_from_elements_at_0_K_eV": {"H": -0.99}, "in_equilibrium_with": ["Br₂ gas at 1000 K and 1 bar", "solid NaBr from the Materials Project", "solid H₂O from the Materials Project", "solid Na₂(OH)₂·7H₂O from the Materials Project"]}, "opposite_growth": {"chemical_potentials_from_elements_at_0_K_eV": {"H": -0.71}, "in_equilibrium_with": ["H₂ gas at 1000 K and 1 bar"], "adds_to_formation_energy_eV": 0.28}, "unpaired_electrons": {"+1": 0, "0": 1, "-1": 0}, "capture_of_a_carrier": {"charge_before": 0, "captures": "electron", "zero_phonon_line_eV": 3.7, "relaxation_energy_eV": 2.08, "mean_phonon_energy_meV": 50, "huang_rhys_factor": null, "classical_barrier_to_nonradiative_capture_eV": 0.32, "emission_peak_if_radiative_eV": 1.63, "emission_width_at_300_K_eV": 0.88}}, "structure": {"cell": {"a": 6.553, "b": 10.271, "c": 6.637, "beta": 115.31}, "sites": [["Na", "4e", 0.0099, 0.1674, 0.4533], ["O", "4e", 0.2073, 0.6851, 0.8303], ["O", "4e", 0.2211, 0.0115, 0.7234], ["H", "4e", 0.2183, 0.5969, 0.7807], ["H", "4e", 0.2434, 0.0405, 0.8714], ["H", "4e", 0.3609, 0.7036, 0.9373], ["H", "4e", 0.3707, 0.5135, 0.2392], ["Br", "4e", 0.2948, 0.1195, 0.2182]], "relaxed_in": "r²SCAN+rVV10", "starting_structure": "a calculated one from the Materials Project"}, "ground_state": {"method": "r²SCAN+rVV10", "program": "our DFT code", "energy_above_hull_meV_per_atom": 0, "magnetic_order": "none"}, "notes_on_the_results": {"notes": ["Charges from +1 to −1 were calculated, in a supercell of 96 atoms whose images lie 10.3 Å apart. There, at one mean-value k-point, away from Γ, VASP relaxed seven defect structures with PBEsol, and then, with r²SCAN+rVV10, the best at each charge that the defect held. A relaxation stops, often at its first step in the second functional, once it is predicted to gain under 4 meV more in the first or 8 meV in the second, and that gain is counted. One that runs out of steps may have up to 50 meV left. The size correction (after Kumagai and Oba) uses a static permittivity of 4.0 to 5.4 by axis. Of three sites it is on the one that is lowest at a charge of −1, by 0.02 and 0.06 eV in PBEsol. Its other charges were started only there, and on another site its levels may differ. Of the four sites that H has, only three were calculated.", "Aligned by the mean electrostatic potential, HSE06's valence-band top lies 0.46 eV below r²SCAN+rVV10's, and its conduction-band bottom 0.32 eV above r²SCAN+rVV10's, whose gap is 4.96 eV with the supercell's settings. Unless it is said below, a deep level stays put while those edges move, so its depth changes by that edge's shift.", "At a charge of −1, one H atom nearby moves 1.1 Å, to lie between two empty sites, and then has 2 O at 1.19 to 1.25 Å. At a charge of 0, with one unpaired electron and 70% of the atoms' spin on one O, its nearest O (at first 0.97 Å away) moves about 0.25 Å inwards. At a charge of +1, one Br atom nearby moves 1.2 Å towards the site, and then has 1 O at 1.84 Å.", "At a charge of 0 the defect can capture an electron from the conduction-band bottom, which frees 3.70 eV. The atoms then move, by 9.6 amu^½ Å in mass-weighted distance, and give 2.08 eV to phonons, so the emission peaks at 1.63 eV. Of that relaxation, 0.45 eV is the correction for the cell's size, mostly for the ions' polarisation beyond it. The motion and its forces are only those within the cell. By the forces that set off that motion, the phonons' mean energy is 50 meV, and so the Huang–Rhys factor is 42. That makes the band 0.76 eV wide at half its height in the cold, and 0.88 eV at 300 K. The two states' parabolas cross 0.32 eV up, which is the classical barrier to capture without light. Any error in HSE06's gap passes into these energies. Stiff modes rule the phonons' mean energy, and far softer ones the atoms' motion, so that Huang–Rhys factor can't be trusted. In our tests in GaN, this method's emission peaks were 0.15 to 0.9 eV too low.", "Br₂, H₂ and O₂ are taken as no richer than at 1000 K and 1 bar, and all else is at 0 K. With the Fermi level less than 1.73 eV below the conduction-band bottom its energy is below zero, so it would form until it had pushed the Fermi level back.", "By this method, the last hole at a charge of +1 is bound hardly more deeply, if at all, than one that traps itself in the perfect crystal, which gains 1.37 eV with its self-interaction avoided. So it may belong or pass to the host, and that charge may not be stable. Only the nearest neighbours are listed, so longer bonds may be left out. HSE06 often makes so wide a gap too narrow, by a few tenths of an eV or, in the widest, by over 2 eV, so levels may lie further from one edge or both than is given, and one just inside the true gap may be missed. The edges' error also passes into the formation energies of charged states, and of those with a shallow or localised carrier."], "on_the_method": {"known_error": "This sort of defect wasn't checked systematically, but donors' levels deeper than 0.1 eV were 0.4 eV from measured ones on average, and anion vacancies' 0.6 eV; formation energies were 0.5 eV off for Schottky and Frenkel pairs, nearly all in halides, and a like calculation of neutral oxygen vacancies was 0.8 eV off."}}, "run_times": {"this_property": ["Our DFT code, r²SCAN single point (32 atoms, 24 k-points): 12 s on 4 vCPUs (AMD EPYC).", "Our DFT code, r²SCAN single point (32 atoms, 96 k-points): 10 s on 16 vCPUs (AMD EPYC).", "Our DFT code, r²SCAN single point with band energies, 3 runs (32 atoms, 24 k-points): from 6 s (bands at 20 k-points) to 9 s (bands at 86 k-points) on 16 vCPUs (AMD EPYC), summing to 23 s.", "Our DFT code, HSE06 single point with band energies (32 atoms, 20 k-points, bands at 2 k-points): 92 s on 16 vCPUs (Intel Xeon).", "Our DFT code, r²SCAN single point with band energies (32 atoms, 48 k-points, bands at 4 k-points): 5 s on 16 vCPUs (AMD EPYC).", "Our DFT code, r²SCAN DFPT Γ-point phonons, permittivity and Born charges with their ground state (32 atoms, 24 k-points, further k-points of its own for the field's response): 45 s on 16 vCPUs (Intel Xeon).", "pydefect, finite-size charge corrections, 8 runs: 2 s each on 4 vCPUs (Intel Xeon), summing to 16 s.", "Its runs, timed or not, include those on the perfect crystal, and any on an element, but not those behind its hull of competing phases."]}}